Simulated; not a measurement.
{"formula": "Cs2RbVF6", "space_group": "R-3m", "property": "magnetic ground state among collinear orders", "method": {"name": "r²SCAN+U (U = 1 eV on V)", "program": "dft", "known_error": "On oxides and halides with a U in our tests, it told rightly whether a magnet has a net moment or is an antiferromagnet in 158 of 184, missed measured ordered moments by 0.3 μB on average, and gave an order to 10 of 11 that really have none. Its competing phases and elements may have used any of our builds. Put on one zero, their energies agreed within 0.13 meV per atom in nine of ten, but about one magnetic run in fifty ended in another state."}, "notes": ["The moments are spins alone, and a site's is that within a sphere whose radius is about 0.4 of its atom's shortest bond.", "In our tests on five chlorides and bromides, the gap in r²SCAN with a U was up to 1.5 eV too narrow. We have tested no fluoride, whose gap may be several eV too narrow.", "With a U, an order of the d orbitals can distort a crystal far more than it really does."], "caution": "Some of these results are doubtful; see the notes after them.", "structure": {"cell": {"a": 6.51, "c": 16.074}, "sites": [["Cs", "6c", 0, 0, 0.2489], ["Rb", "3a", 0, 0, 0], ["V", "3b", 0, 0, 0.5], ["F", "18h", 0.141, 0.859, 0.5701]], "relaxed_in": "r²SCAN+U (U = 1 eV on V)", "starting_structure": "a calculated one from the Alexandria database"}, "values": {"magnetic_order": "ferromagnetic", "kind_of_order_is_decided_in_this_method": false, "net_moment_μB_per_formula_unit": 2.0, "magnetisation_T": 0.12, "site_moments_μB": {"V": 1.54}}, "ground_state": {"method": "r²SCAN+U", "program": "dft", "energy_above_hull_meV_per_atom": 0}, "notes_on_the_results": {"notes": ["The lowest orders that were compared lie within 1 meV per magnetic atom of each other, so in this method the crystal would order only below about 10 K, if at all, unless other pairs of spins couple more strongly.", "The crystal's structure is within 0.1 Å of space group Fm-3m.", "The crystal's relaxation began in space group R-3 with 10 atoms in the primitive cell, and ended within 0.03 Å of the higher symmetry of space group R-3m.", "The magnetic order is undecided, since the lowest states are too close to rank with confidence. One of them has opposed spins and no net moment, and the values are for another.", "This is the lowest state found from five collinear starts. With the two compared states relaxed and with the full k-points, the best other state, in which the share of V–V pairs that are opposed is 2/3 at 6.51 Å and 1/3 at 6.54 Å, lies within 0.1 meV per V of it.", "The electrons with a U may settle in several states, and this is the lowest that a search found in this cell. The orbitals with a U have less symmetry than the starting structure, and the atoms were free to follow. A run that starts from free atoms' orbitals, with high parallel spins, ends instead in a metal. That lies 46 meV per atom above the lowest state that a search of the orbitals finds, with both on a starting guess that a learned potential had relaxed and DFT hadn't."]}}